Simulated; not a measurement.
{"material": "Fd-3m C(111) on Fm-3m Ni(111)", "what": "A dielectric film's permittivity, and the inverse capacitance of its ideal interface, calculated in r²SCAN+rVV10", "check_against_measurements": "The interface capacitance from this method failed its check against measurements, so it is only an ideal, abrupt interface's and shouldn't be taken for a real device's. On six measured capacitors it did worse than guessing, being about 60 m²/F too low for two of amorphous Al₂O₃, for which sapphire stood in, and from 7 too low to 9 too high for the others. The permittivities were far better than guessing, but also missed the bars that were set beforehand: the static one through a few crystals with soft modes, and the electronic one narrowly.", "cell": {"method": "Both lattices are from r²SCAN+rVV10 in VASP, and the electrode is strained to fit the film. This is the pair's smallest fit, whose faces needn't be those that would grow. The learned potential PET-MAD, with D3's dispersion, relaxed 32 placings and chose the endings and how the two lie. The potential has no spin, so it held the electrode rigid, with stand-ins for any Fe or Co. r²SCAN+rVV10 in our DFT code then relaxed the stack to 0.01 eV/Å, within any symmetry that it nearly had, and with the electrode's last 3 Å held where that potential left it. In DFT the electrode started as a ferromagnet. It wasn't searched for unstable modes, and nothing tests whether the two would react.", "film": {"bulk_lattice_lengths_A": [3.559, 3.559, 3.559], "atoms": 23, "thickness_between_outer_atoms_A": 22.1, "plane_at_the_interface_before_relaxing": "1 C"}, "electrode": {"bulk_lattice_lengths_A": [3.469, 3.469, 3.469], "atoms": 5, "thickness_between_outer_atoms_A": 7.9, "plane_at_the_interface_before_relaxing": "1 Ni", "strain_in_the_plane": "+2.6% and +2.6%"}, "shortest_distance_across": "1.94 Å, from the electrode's Ni to the film's C"}, "warnings": ["Hydrogen closes the film's outer face."], "definitions": "The permittivity is along the film's normal. For a film of thickness t, 1/C per area is t/(ε ε₀) plus this one interface's inverse capacitance, and a capacitor's other interface adds its own. t counts from where the film would begin if all its atoms had the density of its middle, and each Å by which that plane is moved into the film adds 11.29/ε m²/F. A negative value only means that the film acts thinner than t. The added oxide thickness is the same quantity in Å of SiO₂. The electrode's imperfect screening is included. A small part of that, the Fermi level's rise within its bands, was worked out from its levels outside the program. Here t counts from 1.15 Å above the electrode's highest atom. Our DFT code's own output counts t from the input's dielectric_boundary, midway between the two sides, and lacks that small part, so it prints another value.", "with_relaxed_ions": {"method": "r²SCAN+rVV10, on 12×12 k-points with 0.15 eV of Gaussian smearing. A charged sheet over the film draws in 3×10¹² electrons per cm², and the values come from a straight line through the potential's change in the film. The ions relax in its field, at 0 K, with the film free along its normal and in shear but clamped in its plane. Constant forces cancel those that the first relaxation left.", "program": "Our DFT code (PAW, 500 eV)", "known_error": "The permittivity was a median of 4% from measurements at room temperature, on 39 crystals, but four of the five measured above 30 came out 18 to 110% too high. The inverse capacitance failed its check, and in trials on about 40 stacks a thicker film, a tighter relaxation or an electrode's finer k-mesh moved it by up to 0.8 m²/F, but for one that then fell into another structure.", "warnings": ["Some of these results are doubtful; see the notes after them."], "why_null": "The film is too thin or uneven for one permittivity, which varies by 5% in its middle. The inverse capacitance's own estimated error is 1.2 m²/F.", "moment_of_the_cell_bohr_magnetons": 3.1, "errors_from_the_lines_bend_and_any_leak_alone": {"permittivity": 0.3, "inverse_capacitance_m2_per_F": 1.0}, "static_permittivity": null, "inverse_interface_capacitance_m2_per_F": null, "added_oxide_thickness_A": null, "notes_on_the_results": {"warnings": ["An atom or the cell lost its initial magnetic moment. This can happen if the total moment is locked at a low value. If it should be magnetic, set larger values in .moments(…), lock a large enough total moment with .spin(total=…, lock='hard'), or use .scf(lower_state_search='standard'). To keep a moment from .moment_constraints(…) nonzero during a search, set a lower bound in min_shell_moments. To preserve an f ion's valence state in a crystal, even a higher-energy state, set the ion's moment to one μB per unpaired electron. Remove .symmetry(True) and any lower_state_search setting except 'descent', then rerun from scratch. If that fails to preserve the state and you haven't constrained any moments, add .moment_constraints(constrain_site_moments=True, mode='released'). If several atoms may share one unpaired electron, give them equal initial moments that total just under 1 μB. To form a polaron, use a hybrid functional or DFT+U, and relax the structure with displacement_amplitude=0.01 and initial_displacements from dft.polarons.bond_distortion.bond_distortion(…). In a noncollinear or spin–orbit run, the cause can be a Hubbard J or the functional's noncollinear form. For remedies, see the help for `hamiltonian.hubbard.sites[].j` and `hamiltonian.noncollinear_xc`.", "In an SCF for gate_stack: The electronic state is probably a saddle point of the energy. To look for a lower-energy state, use .scf(lower_state_search='standard'). If this run used a starting state, you can also try again without one.", "The gate stack's results may be inaccurate because the permittivity varies by 5.4% near the middle of the film. Use a thicker film of one material."]}}, "with_frozen_ions": {"method": "r²SCAN+rVV10, on 12×12 k-points with 0.15 eV of Gaussian smearing. A charged sheet over the film draws in 3×10¹² electrons per cm², and the values come from a straight line through the potential's change in the film. The ions are frozen.", "program": "Our DFT code (PAW, 500 eV)", "known_error": "The permittivity was 5% too high on average, against 36 measured crystals. This inverse capacitance wasn't compared with measurements. A k-mesh twice as fine moved it by up to 0.3 m²/F on ten electrodes. VASP repeated it within 0.5 on five of the six stacks that had a value in both codes.", "warnings": ["Some of these results are doubtful; see the notes after them."], "why_null": "The film is too thin or uneven for one permittivity, which varies by 5% in its middle. The inverse capacitance's own estimated error is 1.2 m²/F.", "moment_of_the_cell_bohr_magnetons": 3.1, "errors_from_the_lines_bend_and_any_leak_alone": {"permittivity": 0.3, "inverse_capacitance_m2_per_F": 1.0}, "electronic_permittivity": null, "inverse_interface_capacitance_m2_per_F": null, "added_oxide_thickness_A": null, "notes_on_the_results": {"warnings": ["An atom or the cell lost its initial magnetic moment. This can happen if the total moment is locked at a low value. If it should be magnetic, set larger values in .moments(…), lock a large enough total moment with .spin(total=…, lock='hard'), or use .scf(lower_state_search='standard'). To keep a moment from .moment_constraints(…) nonzero during a search, set a lower bound in min_shell_moments. To preserve an f ion's valence state in a crystal, even a higher-energy state, set the ion's moment to one μB per unpaired electron. Remove .symmetry(True) and any lower_state_search setting except 'descent', then rerun from scratch. If that fails to preserve the state and you haven't constrained any moments, add .moment_constraints(constrain_site_moments=True, mode='released'). If several atoms may share one unpaired electron, give them equal initial moments that total just under 1 μB. To form a polaron, use a hybrid functional or DFT+U, and relax the structure with displacement_amplitude=0.01 and initial_displacements from dft.polarons.bond_distortion.bond_distortion(…). In a noncollinear or spin–orbit run, the cause can be a Hubbard J or the functional's noncollinear form. For remedies, see the help for `hamiltonian.hubbard.sites[].j` and `hamiltonian.noncollinear_xc`.", "The gate stack's results may be inaccurate because the permittivity varies by 5.4% near the middle of the film. Use a thicker film of one material."]}}, "bulk_crystal": {"method": "The dielectric response of the film's bulk crystal in r²SCAN+rVV10, along the film's normal, at 0 K and in a fixed cell", "program": "our DFT code", "known_error": "Against measurements, the electronic value was 5% too high on average (41 crystals). The static one was a median of 5% off (43), but up to 60% too high where a mode is soft, and over three times too high in rutile.", "pressure_at_this_lattice_GPa": -0.5, "static_permittivity": 5.79, "electronic_permittivity": 5.79}, "structure": {"about": "As relaxed above. The first 23 atoms are the film's.", "cell_in_the_plane_A": [[2.516, 0.0], [-1.258, 2.179]], "symbols": "C C C C C C C C C C C C C C C C C C C C C C H Ni Ni Ni Ni Ni", "positions_A": "0.00 0.00 36.83; 1.26 0.73 36.34; 1.26 0.73 34.79; 0.00 1.45 34.28; 0.00 1.45 32.74; 0.00 0.00 32.23; 0.00 0.00 30.69; 1.26 0.73 30.17; 1.26 0.73 28.63; 0.00 1.45 28.12; 0.00 1.45 26.58; 0.00 0.00 26.06; 0.00 0.00 24.52; 1.26 0.73 24.01; 1.26 0.73 22.47; 0.00 1.45 21.96; 0.00 1.45 20.42; 0.00 0.00 19.90; 1.26 2.18 18.36; 1.26 0.73 17.85; 1.26 0.73 16.27; 0.00 1.45 15.81; 0.00 0.00 37.93; 1.26 0.73 6.00; 0.00 1.45 7.95; 2.52 0.00 9.91; 1.26 0.73 11.89; 0.00 1.45 13.87"}, "run_times": ["structure search with the learned potential PET-MAD and D3 (28 atoms): 85 s on 16 vCPUs (Intel Xeon).", "r²SCAN+rVV10 relaxation of the stack in our DFT code (28 atoms): 43 s on 16 vCPUs (AMD EPYC).", "r²SCAN+rVV10 gating of the stack with frozen ions in our DFT code (28 atoms): 75 s on 16 vCPUs (AMD EPYC).", "r²SCAN+rVV10 gating of the stack with relaxed ions in our DFT code (28 atoms): 357 s on 16 vCPUs (Intel Xeon).", "r²SCAN+rVV10 dielectric response of the bulk crystal in our DFT code (2 atoms): 11 s on 16 vCPUs (AMD EPYC)."]}